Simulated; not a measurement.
{"series": "added H, on bare Mo(100)", "what_changes": "the coverage", "about": "These values are gathered from the members' own records, and the series may have further members that aren't given here. A pair of members is compared in the methods that have both. The methods disagree on it if two put it in opposite orders, each by more than any stated margin, and it's otherwise too close to tell if one is within that margin. Signs are counted likewise. A percentage is null where the mean size is within the margin. Agreement between methods doesn't show that they're right.", "quantities": [{"quantity": "the mean energy of 1/2 H₂(g) → H(surface), in eV", "methods_and_checks": ["r²SCAN+rVV10, on the lowest structures that a search on learned potentials and DFT's relaxations found. A mean or a change counts from the starting surface. RPBE and rev-vdW-DF2 are single points on the r²SCAN+rVV10 structures and lattice, and of those only rev-vdW-DF2 has dispersion. The cell keeps the untreated lattice, so a modified layer can be strained. Energies have no zero-point, thermal or spin–orbit terms, and none is a barrier. Against measurements, r²SCAN+rVV10 overbound atoms on metals by a mean 12% of their bonds (28% for halogens), where RPBE erred by 5%, and its shifts of levels were off by 38%. Both missed our marks."], "members": [{"member": "1.3 per nm², or 1/8 for each (1×1) cell of the unreconstructed face", "note": "The added atoms lie on the surface, and break none of its back bonds. These changes count from a shifted, turned or mirrored copy of the starting surface, which is nearer to this structure. Its own record lists a doubt.", "r²SCAN+rVV10": -0.83, "RPBE": -0.63, "rev-vdW-DF2": -0.72}, {"member": "2.5 per nm², or 1/4 for each (1×1) cell of the unreconstructed face", "note": "The added atoms lie on the surface, and break none of its back bonds. These changes count from a shifted, turned or mirrored copy of the starting surface, which is nearer to this structure. Its own record lists a doubt.", "r²SCAN+rVV10": -0.85, "RPBE": -0.64, "rev-vdW-DF2": -0.74}, {"member": "5.1 per nm², or 1/2 for each (1×1) cell of the unreconstructed face", "note": "The added atoms lie on the surface, and break none of its back bonds. These changes count from a shifted, turned or mirrored copy of the starting surface, which is nearer to this structure. Its own record lists a doubt.", "r²SCAN+rVV10": -0.74, "RPBE": -0.55, "rev-vdW-DF2": -0.66}, {"member": "7.6 per nm², or 3/4 for each (1×1) cell of the unreconstructed face", "note": "The added atoms lie on the surface, and break none of its back bonds. Its own record lists a doubt.", "r²SCAN+rVV10": -0.72, "RPBE": -0.52, "rev-vdW-DF2": -0.65}, {"member": "10.1 per nm², or 1 for each (1×1) cell of the unreconstructed face", "note": "The added atoms lie on the surface, and break none of its back bonds. These changes count from a shifted, turned or mirrored copy of the starting surface, which is nearer to this structure. Its own record lists a doubt.", "r²SCAN+rVV10": -0.7, "RPBE": -0.49, "rev-vdW-DF2": -0.63}, {"member": "15.2 per nm², or 3/2 for each (1×1) cell of the unreconstructed face", "note": "The added atoms lie on the surface, and break none of its back bonds. Its own record lists a doubt.", "r²SCAN+rVV10": -0.7, "RPBE": -0.48, "rev-vdW-DF2": -0.62}, {"member": "20.2 per nm², or 2 for each (1×1) cell of the unreconstructed face", "note": "The added atoms lie on the surface, and break none of its back bonds. Its own record lists a doubt.", "r²SCAN+rVV10": -0.69, "RPBE": -0.47, "rev-vdW-DF2": -0.62}], "agreement": {"margin": 0.03, "all methods": {"on_each_member's_sign": {"agree": 7, "disagree": 0}, "on_each_pair's_order": {"agree": 12, "disagree": 0, "too_close_to_tell": 9}}, "RPBE against r²SCAN+rVV10": {"on_each_member's_sign": {"agree": 7, "disagree": 0}, "on_each_pair's_order": {"agree": 13, "disagree": 0, "too_close_to_tell": 8}, "mean_difference": 0.207, "mean_absolute_difference_as_percent_of_the_mean_size": 27.7, "mean_absolute_difference_in_changes_between_members_as_percent_of_their_mean_size": 17.9}, "rev-vdW-DF2 against r²SCAN+rVV10": {"on_each_member's_sign": {"agree": 7, "disagree": 0}, "on_each_pair's_order": {"agree": 12, "disagree": 0, "too_close_to_tell": 9}, "mean_difference": 0.0843, "mean_absolute_difference_as_percent_of_the_mean_size": 11.3, "mean_absolute_difference_in_changes_between_members_as_percent_of_their_mean_size": 26.9}}}, {"quantity": "the change of the work function, in eV", "methods_and_checks": ["r²SCAN+rVV10, on the lowest structures that a search on learned potentials and DFT's relaxations found. A mean or a change counts from the starting surface. RPBE and rev-vdW-DF2 are single points on the r²SCAN+rVV10 structures and lattice, and of those only rev-vdW-DF2 has dispersion. The cell keeps the untreated lattice, so a modified layer can be strained. Energies have no zero-point, thermal or spin–orbit terms, and none is a barrier. Against measurements, r²SCAN+rVV10 overbound atoms on metals by a mean 12% of their bonds (28% for halogens), where RPBE erred by 5%, and its shifts of levels were off by 38%. Both missed our marks."], "members": [{"member": "1.3 per nm², or 1/8 for each (1×1) cell of the unreconstructed face", "note": "Its own record lists a doubt.", "r²SCAN+rVV10": 0.13, "RPBE": 0.14, "rev-vdW-DF2": 0.12}, {"member": "2.5 per nm², or 1/4 for each (1×1) cell of the unreconstructed face", "note": "Its own record lists a doubt.", "r²SCAN+rVV10": 0.27, "RPBE": 0.29, "rev-vdW-DF2": 0.25}, {"member": "5.1 per nm², or 1/2 for each (1×1) cell of the unreconstructed face", "note": "Its own record lists a doubt.", "r²SCAN+rVV10": 0.38, "RPBE": 0.41, "rev-vdW-DF2": 0.36}, {"member": "7.6 per nm², or 3/4 for each (1×1) cell of the unreconstructed face", "note": "Its own record lists a doubt.", "r²SCAN+rVV10": 0.59, "RPBE": 0.63, "rev-vdW-DF2": 0.57}, {"member": "10.1 per nm², or 1 for each (1×1) cell of the unreconstructed face", "note": "Its own record lists a doubt.", "r²SCAN+rVV10": 0.67, "RPBE": 0.72, "rev-vdW-DF2": 0.66}, {"member": "15.2 per nm², or 3/2 for each (1×1) cell of the unreconstructed face", "note": "Its own record lists a doubt.", "r²SCAN+rVV10": 0.76, "RPBE": 0.81, "rev-vdW-DF2": 0.74}, {"member": "20.2 per nm², or 2 for each (1×1) cell of the unreconstructed face", "note": "Its own record lists a doubt.", "r²SCAN+rVV10": 1.23, "RPBE": 1.26, "rev-vdW-DF2": 1.14}], "agreement": {"margin": 0.03, "all methods": {"on_each_member's_sign": {"agree": 7, "disagree": 0}, "on_each_pair's_order": {"agree": 21, "disagree": 0}}, "RPBE against r²SCAN+rVV10": {"on_each_member's_sign": {"agree": 7, "disagree": 0}, "on_each_pair's_order": {"agree": 21, "disagree": 0}, "mean_difference": 0.0329, "mean_absolute_difference_as_percent_of_the_mean_size": 5.7, "mean_absolute_difference_in_changes_between_members_as_percent_of_their_mean_size": 4.2}, "rev-vdW-DF2 against r²SCAN+rVV10": {"on_each_member's_sign": {"agree": 7, "disagree": 0}, "on_each_pair's_order": {"agree": 21, "disagree": 0}, "mean_difference": -0.0271, "mean_absolute_difference_as_percent_of_the_mean_size": 4.7, "mean_absolute_difference_in_changes_between_members_as_percent_of_their_mean_size": 5.7}}}, {"quantity": "the energy to take off Mo(g), in eV", "methods_and_checks": ["r²SCAN+rVV10. Each value is one local removal from the lowest structure that a search found, with ligands from within 5 Å. What stays behind was only relaxed, so a value is an upper bound, and can jump by several eV between members with the atom that was within reach and how well its hole heals. All the methods share those structures, so their agreement doesn't make such a jump a trend in etching. None has been checked against a measurement. RPBE and rev-vdW-DF2 are single points on the r²SCAN+rVV10 structures and lattice, and of those only rev-vdW-DF2 has dispersion. The cell keeps the untreated lattice, so a modified layer can be strained. Energies have no zero-point, thermal or spin–orbit terms, and none is a barrier."], "members": [{"member": "1.3 per nm², or 1/8 for each (1×1) cell of the unreconstructed face", "note": "Bonds cut: 6 Mo–Mo and 1 Mo–H. Its own record lists a doubt.", "r²SCAN+rVV10": 6.42, "RPBE": 5.95, "rev-vdW-DF2": 7.13}, {"member": "2.5 per nm², or 1/4 for each (1×1) cell of the unreconstructed face", "note": "Bonds cut: 6 Mo–Mo and 1 Mo–H. With the rest in its lowest known form it would be 6.51 eV in r²SCAN+rVV10, by a run with a doubt. Its own record lists a doubt.", "r²SCAN+rVV10": 6.63, "RPBE": 6.13, "rev-vdW-DF2": 7.28}, {"member": "5.1 per nm², or 1/2 for each (1×1) cell of the unreconstructed face", "note": "Bonds cut: 5 Mo–Mo and 1 Mo–H. Its own record lists a doubt.", "r²SCAN+rVV10": 6.47, "RPBE": 6.07, "rev-vdW-DF2": 7.2}, {"member": "7.6 per nm², or 3/4 for each (1×1) cell of the unreconstructed face", "note": "Bonds cut: 5 Mo–Mo and 1 Mo–H. Its own record lists a doubt.", "r²SCAN+rVV10": 6.3, "RPBE": 5.91, "rev-vdW-DF2": 7.09}, {"member": "10.1 per nm², or 1 for each (1×1) cell of the unreconstructed face", "note": "Bonds cut: 4 Mo–Mo and 2 Mo–H. Its own record lists a doubt.", "r²SCAN+rVV10": 6.4, "RPBE": 5.98, "rev-vdW-DF2": 7.17}, {"member": "15.2 per nm², or 3/2 for each (1×1) cell of the unreconstructed face", "note": "Bonds cut: 4 Mo–Mo and 3 Mo–H. Its own record lists a doubt.", "r²SCAN+rVV10": 6.6, "RPBE": 6.16, "rev-vdW-DF2": 7.38}, {"member": "20.2 per nm², or 2 for each (1×1) cell of the unreconstructed face", "note": "Bonds cut: 4 Mo–Mo and 4 Mo–H. Its own record lists a doubt.", "r²SCAN+rVV10": 6.85, "RPBE": 6.43, "rev-vdW-DF2": 7.68}], "agreement": {"margin": 0.03, "all methods": {"on_each_member's_sign": {"agree": 7, "disagree": 0}, "on_each_pair's_order": {"agree": 18, "disagree": 0, "too_close_to_tell": 3}}, "RPBE against r²SCAN+rVV10": {"on_each_member's_sign": {"agree": 7, "disagree": 0}, "on_each_pair's_order": {"agree": 19, "disagree": 0, "too_close_to_tell": 2}, "mean_difference": -0.434, "mean_absolute_difference_as_percent_of_the_mean_size": 6.7, "mean_absolute_difference_in_changes_between_members_as_percent_of_their_mean_size": 21.4}, "rev-vdW-DF2 against r²SCAN+rVV10": {"on_each_member's_sign": {"agree": 7, "disagree": 0}, "on_each_pair's_order": {"agree": 18, "disagree": 0, "too_close_to_tell": 3}, "mean_difference": 0.751, "mean_absolute_difference_as_percent_of_the_mean_size": 11.5, "mean_absolute_difference_in_changes_between_members_as_percent_of_their_mean_size": 32.8}}}]}